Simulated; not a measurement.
{"step": "SiClN(C(CH3)(NCH(CH3)2))(CH(CH3)2)* → SiN(C(CH3)(NCH(CH3)2))(CH(CH3)2)* + Cl*", "face": "NiSi₂(111)", "about": "Part of a network of reactions for the thermal atomic layer deposition of NiSi2 on itself. The slab was cut from the crystal at rev-vdW-DF2's lattice (a = 5.437 Å), and is 10.9 Å thick, with its lowest 50% of atoms held and Si outermost. In rev-vdW-DF2 it had the lowest surface energy of 18 endings of 9 low-index faces that aren't polar, each in its smallest cell, at chemical potentials midway between those of the film's equilibria with its two neighbouring solids. In rev-vdW-DF2's tests of this slab with Cl, CO and an adatom, a finer k-mesh than the energies' moved an energy of adsorption by up to 0.02 eV (2.5%), a wider cell (where the site was the same) by 0.009 eV (1.1%), and more held layers by 0.01 eV (1.2%), where the percentages are of those energies' mean size.", "method": "Plane-wave PAW DFT in our DFT code. rev-vdW-DF2 made the structures and vibrations, from starts that learned potentials proposed, and r²SCAN+rVV10, optB88-vdW and RPBE are single points on those structures. optB88-vdW is close kin to rev-vdW-DF2, so their agreement shows little, and RPBE has no dispersion, so it binds large fragments too weakly. A star marks what is adsorbed. Each fragment is alone in its cell on a clean face, where a film that grows is crowded and rough. Energies are electronic, with no zero-point energy unless they say so. The slab is Ni48Si96, with its lowest 72 atoms held, in a cell of 1.54 nm² by 30 Å, with a dipole correction. Its k-mesh is 2×2 shifted for structures and 2×2 shifted for energies, which are extrapolated from a Gaussian smearing of 0.2 eV. Each energy had a search for lower electronic states. rev-vdW-DF2's also tested for a magnet, and the other methods have spin only where it found one. Wavenumbers are with the slab held still, so by the reduced mass the stretch of a bond to one of its atoms is too low, by up to about half where that atom is much the lighter. Reactants and products are each at their lowest found, and apart, from runs that aren't among those timed here. Atoms count as bonded within 1.22 times the sum of their covalent radii plus 0.1 Å, and hollows of different stacking aren't told apart.", "search": "The learned potential PET-MAD began 18 scans and 40 guesses with the bonds half made, and refined the lowest, which it also tried at 24 other places. Another learned potential climbed from 32 copies of the lowest tops. DFT tried 4 of the lowest paths, and a lower one may exist. Moves between sites and conformers are taken to be faster than the step. One calculator jumped between all these structures, which is the likely cause of any warning on its trajectory's energy.", "known_errors": ["Against 15 barriers of small molecules on Ru, Rh, Ir and NiAl, derived from measurements (three are those of functionals that match molecular beams, one of them RPBE), the mean absolute error was 0.41 eV (46% of the mean size) in rev-vdW-DF2, 0.50 (55%) in r²SCAN+rVV10, 0.35 (39%) in optB88-vdW and 0.16 (18%) in RPBE. On average rev-vdW-DF2 put the 7 from the gas 0.56 eV (77%) too low, the 5 splittings on the surface 0.29 eV (31%) too low and the 3 recombinations 0.28 eV (22%) too high. In rev-vdW-DF2, 29 differences between them of over 0.2 eV (0.87 on average) were 58% off, and 86% had the right sign. So rev-vdW-DF2 missed our pass mark (0.2 eV and 25%, with differences under 50% off and 85% right in sign). RPBE met it. Trends between faces are barely tested. No measured case had a halogen, a precursor or a large ligand, or was on Mo or a silicide.", "A random 162 steps were searched again on PET-MAD alone, about three times as hard and from another seed. In rev-vdW-DF2 its top was over 0.1 eV lower (about 14% of a typical barrier) in 24, and that much higher in 11. Only 10 of the lower ones were converged saddles that lead to the products, and those were at most 0.5 eV lower.", "As a test of the program alone, VASP made r²SCAN+rVV10 single points on the same structures for 1099 steps of smaller fragments without spin. Its barriers differed from our DFT code's by a mean 0.004 eV (0.6% of their mean size), and by at most 0.03."], "outcome": "The top is a saddle that was converged on DFT's forces, with a negative curvature along its mode. DFT relaxations from its two sides gave the structures before and after it. Those could stop at 0.05 eV/Å, so either may be a shelf and no true minimum.", "top_above_the_reactants_eV": {"rev-vdW-DF2": 0.58, "r²SCAN+rVV10": 0.64, "optB88-vdW": 0.6, "RPBE": 0.53, "range": "0.11 eV, 19% of their mean size (0.06 eV without RPBE)"}, "reaction_energy_eV": {"rev-vdW-DF2": -0.21, "r²SCAN+rVV10": -0.3, "optB88-vdW": -0.19, "RPBE": -0.43, "range": "0.24 eV, 85% of their mean size (0.11 eV without RPBE)", "signs": "agree"}, "rates": {"about": "By transition-state theory, at kT/h over the highest in free energy of the top and the two sides, with no tunnelling, diffusion or count of equivalent paths. Where two fragments meet, a constant is per site, and is to be multiplied by both coverages. The adsorbate's atoms vibrate harmonically on a rigid slab, with imaginary modes and those under 50 cm⁻¹ raised to that, which understates the entropy of what is loosely bound.", "°C": [200, 300, 400], "forward": {"rev-vdW-DF2_zero_point_change_to_the_top_eV": -0.03, "rev-vdW-DF2_prefactor_over_the_top_at_300_°C_per_s": "4.9e+12", "log10_rate_constant_per_s": {"rev-vdW-DF2": [6.7, 7.8, 8.5], "r²SCAN+rVV10": [6.1, 7.3, 8.1], "optB88-vdW": [6.5, 7.7, 8.4], "RPBE": [7.3, 8.3, 8.9], "range": [1.2, 1.0, 0.8], "range_without_RPBE": [0.6, 0.5, 0.4]}}, "backward": {"rev-vdW-DF2_zero_point_change_to_the_top_eV": -0.02, "rev-vdW-DF2_prefactor_over_the_top_at_300_°C_per_s": "3.5e+12", "log10_rate_constant_per_s": {"rev-vdW-DF2": [4.2, 5.7, 6.7], "r²SCAN+rVV10": [2.7, 4.4, 5.6], "optB88-vdW": [4.3, 5.8, 6.8], "RPBE": [2.5, 4.3, 5.5], "range": [1.8, 1.5, 1.3], "range_without_RPBE": [1.6, 1.4, 1.2]}}}, "in_rev-vdW-DF2": {"apart": {"SiClN(C(CH3)(NCH(CH3)2))(CH(CH3)2)*": "N to 1 Si; Si to 1 Ni and 2 Si", "SiN(C(CH3)(NCH(CH3)2))(CH(CH3)2)*": "N to 1 Si; Si to 1 Ni and 2 Si", "Cl*": "Cl to 1 Si"}, "along_the_path": {"before": {"eV_against_the_top_on_the_structures_mesh": -0.39, "parting_Si18–Cl19_Å": 2.11, "bonded": "N to 1 Si; Si to 1 Ni and 1 Si"}, "top": {"eV_against_the_top_on_the_structures_mesh": 0.0, "parting_Si18–Cl19_Å": 2.54, "bonded": "N to 1 Si; Si to 1 Ni and 2 Si; Cl to 1 Si"}, "after": {"eV_against_the_top_on_the_structures_mesh": -0.78, "parting_Si18–Cl19_Å": 3.98, "bonded": "N to 1 Si; Si to 1 Ni and 2 Si; Cl to 1 Si"}}, "at_the_top": {"bonds_to_the_slab_Å": {"N6–Si(s)": [1.93], "Si18–Si(s)": [2.33, 2.38], "Si18–Ni(s)": [2.35], "Cl19–Si(s)": [2.64]}, "own_bonds_Å": {"C1–C5": 1.51, "C5–N6": 1.33, "N6–C7": 1.5, "C7–C9": 1.53, "C7–C13": 1.53, "C5–N17": 1.36, "N17–Si18": 1.79, "Si18–Cl19": 2.54, "N17–C20": 1.52, "C20–C22": 1.53, "C20–C26": 1.53}, "bader_charge_e": -0.49, "bader_charges_e": {"C1": 0.02, "C5": 1.01, "N6": -1.34, "C7": 0.29, "C9": 0.02, "C13": 0.01, "N17": -1.42, "Si18": 0.99, "Cl19": -0.61, "C20": 0.29, "C22": 0.02, "C26": 0.03}, "work_function_eV": {"clean": 4.74, "with_it": 3.66}, "d_band_centre_of_the_bonded_atoms_when_clean_eV": -2.66, "largest_move_of_a_slab_atom_Å": 0.23, "wavenumbers_cm-1": "147i 46 53 63 79 93 111 125 128 138 150 158 164 175 201 208 218 224 257 293 316 322 338 382 393 417 445 478 509 569 591 720 767 829 878 901 906 911 931 932 994 1007 1017 1103 1107 1111 1122 1153 1155 1271 1292 1297 1344 1348 1354 1359 1372 1376 1411 1423 1425 1428 1434 1440 1444 1446 1451 1461 1465 1492 2890 2937 2940 2948 2950 2956 2988 3001 3008 3009 3012 3017 3020 3027 3037 3044 3153", "structure_Å": "C1 0.00 0.00 4.55; H2 -0.01 -1.07 4.72; H3 -0.89 0.43 5.02; H4 0.88 0.43 5.04; C5 0.06 0.34 3.08; N6 -0.13 -0.58 2.14; C7 -0.59 -1.96 2.51; H8 -0.81 -2.40 1.52; C9 -1.93 -2.00 3.26; H10 -2.37 -3.00 3.12; H11 -2.63 -1.27 2.84; H12 -1.84 -1.83 4.34; C13 0.50 -2.86 3.10; H14 0.20 -3.91 2.97; H15 0.67 -2.70 4.18; H16 1.45 -2.71 2.57; N17 0.37 1.64 2.78; Si18 1.25 2.26 1.35; Cl19 2.52 4.21 2.37; C20 -0.18 2.77 3.63; H21 0.06 3.65 3.02; C22 -1.71 2.71 3.68; H23 -2.10 1.87 4.27; H24 -2.13 2.65 2.66; H25 -2.09 3.64 4.14; C26 0.48 3.00 4.99; H27 1.57 2.86 4.92; H28 0.08 2.36 5.78; H29 0.31 4.04 5.28; Si(s) -0.16 -0.39 0.22; Ni(s) 0.86 1.42 -0.81; Si(s) -0.18 3.51 0.00; Si(s) 3.14 1.51 0.11; Si(s) 3.09 5.28 0.03"}}, "notes": ["Whatever has over nine atoms other than H is in a wider cell than the rest. Each energy is taken against its own cell's clean slab."], "run_times": ["a search for a fragment's poses with the learned potential PET-MAD (173 atoms): 1,135 s on 16 vCPUs (AMD EPYC).", "a search for a step's saddles with the learned potential PET-MAD (173 atoms): 2,269 s on 16 vCPUs (AMD EPYC).", "rev-vdW-DF2 search for a saddle and its ends in our DFT code, with the learned potential PET-MAD choosing the steps, 2 runs (173 atoms): 955 to 1,835 s each on 16 vCPUs (AMD EPYC).", "rev-vdW-DF2 relaxation of a slab in our DFT code (144 atoms): 56 s on 16 vCPUs (AMD EPYC).", "rev-vdW-DF2 single point on a slab in our DFT code, with a search for lower electronic states, 3 runs (144 to 173 atoms): 43 to 505 s each on 16 vCPUs (AMD EPYC).", "r²SCAN+rVV10 single point on a slab in our DFT code, with a search for lower electronic states, 2 runs (144 to 173 atoms): 229 to 232 s each on 16 vCPUs (AMD EPYC).", "optB88-vdW single point on a slab in our DFT code, with a search for lower electronic states, 2 runs (144 to 173 atoms): 49 to 59 s each on 16 vCPUs (AMD EPYC).", "RPBE single point on a slab in our DFT code, with a search for lower electronic states, 2 runs (144 to 173 atoms): 35 to 46 s each on 16 vCPUs (AMD EPYC).", "searches for saddles and their ends with a learned potential, and not DFT (173 atoms): 34 s on one shared H100.", "rev-vdW-DF2 force constants of an adsorbate by finite differences in our DFT code, 5 runs (173 atoms): 962 to 1,535 s each on 16 vCPUs (AMD EPYC)."]}